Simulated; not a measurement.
{"formula": "Cu2SbBr6", "space_group": "C2/m", "property": "Mössbauer parameters", "of": {"nucleus": "121Sb"}, "method": {"name": "r²SCAN+rVV10", "program": "dft", "known_error": "In our tests its isomer shifts missed 16 measured ones by 0.5 mm/s on average, and its quadrupole couplings missed 83 measured ones of various elements, three of them Sb's, by 10% in the median."}, "notes": ["The parameters are for atoms at rest. Velocities are for the γ ray of 37.13 keV. They are calculated without the U, on the structure and in the magnetic order that r²SCAN+U+rVV10 gave. The coupling is eQVzz, for the ground level's tabulated quadrupole moment Q of −543 mb (Stone, IAEA, INDC(NDS)-0833, 2021).", "The hyperfine field rests on the calculated magnetic order, leaves out its orbital and dipolar parts, and isn't given as a value. At Sb in Pd₂MnSb it was 15% too large (Phys. Rev. C 13, OSTI 7362589).", "The isomer shift is against InSb, from the density at the nucleus by a straight line that is fitted to the measured shifts of 16 sites. In our tests that line put InSb itself at +0.47 mm/s, and not at zero. How well it ranks similar crystals hasn't been tested.", "Spin–orbit coupling is left out, which can move the gradients at and beside Sb. In our tests it moved some heavy elements' by next to nothing, and Bi's in Bi₂Se₃ by over half.", "The gradients are those of the magnetic state, whose order, uneven filling of the orbitals or slight distortion can give a site a gradient or an asymmetry that the structure's symmetry forbids.", "The remaining notes are on the crystal's structure and ground state.", "r²SCAN+U+rVV10 can choose the wrong magnetic order, or give one to a crystal that really has none."], "caution": "The crystal's structure or ground state is in some doubt; see the notes after the results.", "structure": {"cell": {"a": 14.862, "b": 3.905, "c": 9.111, "beta": 98.8}, "sites": [["Cu", "4i", 0.2008, 0, 0.3907], ["Sb", "2a", 0, 0, 0], ["Br", "4i", 0.0415, 0, 0.3077], ["Br", "4i", 0.2108, 0, 0.6615], ["Br", "4i", 0.3663, 0, 0.0199]], "relaxed_in": "r²SCAN+U+rVV10 (U = 3 eV on Cu)", "starting_structure": "a calculated one from the Alexandria database"}, "values": {"sites": {"Sb": {"isomer_shift_mm_per_s": -9.42, "quadrupole_coupling_mm_per_s": 2.99, "Vzz_1e21_V_per_m2": -6.81, "asymmetry": 0.31, "Vzz_axis": "towards a neighbouring Br", "contact_hyperfine_field_T": null}}}, "ground_state": {"method": "r²SCAN+U+rVV10", "program": "dft", "energy_above_hull_meV_per_atom": 57, "magnetic_order": "ferromagnetic", "kind_of_order_is_decided_in_this_method": false}, "notes_on_the_results": {"notes": ["At Sb the calculation gives a contact hyperfine field of +37.9 T, counted as positive along the crystal's net spin moment.", "By Löwdin's projections, Sb's valence shell holds 1.97 s and 2.14 p electrons, of which the p orbital along the axis of Vzz holds 0.74 electrons, and the two across it 0.70 each on average. These counts move charge from anions to cations, so they compare only between sites with like neighbours, and to about 0.03 electron. In our tests an imbalance of under 0.2 electron followed the gradient poorly. In a few test crystals an s electron was worth about −19 mm/s of shift, and a p electron +1.", "The remaining notes are on the crystal's structure and ground state.", "The crystal's relaxation moved far from the starting structure.", "The magnetic order is undecided, since the lowest states are too close to rank with confidence.", "The crystal comes out as a metal with its U, which suits insulators: a U favours moments, and an order of charges or orbitals that would open a gap can be missed."]}, "run_times": {"this_property": ["r²SCAN+rVV10 single point (9 atoms, 48 k-points, spin-polarised): 20 s on 4 vCPUs (Intel Xeon).", "r²SCAN+rVV10 single point (9 atoms, 400 k-points, spin-polarised): 30 s on 16 vCPUs (Intel Xeon).", "r²SCAN+rVV10 single point with electric field gradients, 2 runs (9 atoms, spin-polarised): 89 s (768 k-points) and 3.0 min (1,620 k-points) on 16 vCPUs (Intel Xeon).", "r²SCAN+rVV10 single point (9 atoms, 400 k-points, spin-polarised): 71 s on 16 vCPUs (Intel Xeon).", "Together these used 99 vCPU-minutes."]}}